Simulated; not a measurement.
{"formula": "Sc6C2PSe3", "space_group": "C2/m", "property": "electric field gradients and quadrupole couplings", "method": {"name": "r²SCAN", "program": "our DFT code", "known_error": "In our tests on 74 crystals, 83 quadrupole couplings of various elements lay typically 10% from the measured ones, and within 25% four times in five, though small ones can be far off."}, "notes": ["The gradients are for atoms at rest. Vzz is the tensor's principal value of largest size. A coupling is the size of eQVzz/h, for the isotope's tabulated quadrupole moment Q (Stone, IAEA, INDC(NDS)-0833, 2021). A site's number counts its element's sites in the structure's order."], "caution": "Some of these results are doubtful; see the notes after them.", "values": {"sites": {"Sc1": {"Vzz_1e21_V_per_m2": -0.42, "asymmetry": 0.63, "Vzz_axis": "along b", "isotope": "45Sc", "quadrupole_coupling_size_MHz": 2.24, "highest_NQR_line_MHz": 0.46}, "Sc2": {"Vzz_1e21_V_per_m2": 0.93, "asymmetry": 0.63, "Vzz_axis": "at 67° to its shortest bond (to C)", "isotope": "45Sc", "quadrupole_coupling_size_MHz": 4.94, "highest_NQR_line_MHz": 1.01}, "Sc3": {"Vzz_1e21_V_per_m2": -0.63, "asymmetry": 0.54, "Vzz_axis": "towards a neighbouring C", "isotope": "45Sc", "quadrupole_coupling_size_MHz": 3.36, "highest_NQR_line_MHz": 0.698}, "C": {"Vzz_1e21_V_per_m2": -0.39, "asymmetry": 0.1}, "P": {"Vzz_1e21_V_per_m2": -0.41, "asymmetry": 0.54}, "Se1": {"Vzz_1e21_V_per_m2": 4.82, "asymmetry": 0.26}, "Se2": {"Vzz_1e21_V_per_m2": 4.1, "asymmetry": 0.11}}}, "structure": {"cell": {"a": 16.133, "b": 3.6, "c": 7.47, "beta": 105.3}, "sites": [["Sc", "4i", 0.1686, 0, 0.1264], ["Sc", "4i", 0.1801, 0, 0.557], ["Sc", "4i", 0.479, 0, 0.7476], ["C", "4i", 0.33, 0, 0.6618], ["P", "2a", 0, 0, 0], ["Se", "2c", 0, 0, 0.5], ["Se", "4i", 0.3375, 0, 0.1677]], "relaxed_in": "r²SCAN", "starting_structure": "a calculated one from the Alexandria database"}, "ground_state": {"method": "r²SCAN", "program": "our DFT code", "energy_above_hull_meV_per_atom": 16, "magnetic_order": "none"}, "repeats": [{"of": "a calculation of field gradients", "report": ["Electric field gradients at Sc, by VASP in r²SCAN, for the crystal at rest. Vzz is the tensor's principal value of largest size, in 10²¹ V/m², and η its asymmetry. C_Q is the size of eQVzz/h, for ⁴⁵Sc, which has spin 7/2 and Q = −220 mb. Every atom is held where it was in our DFT code's calculation of the field gradients.", "Sc1: Vzz = −0.44 along b and η = 0.66, so ⁴⁵Sc has C_Q = 2.32 MHz and its highest NQR line at 0.475 MHz.", "Sc2: Vzz = +0.97 at 67° to its shortest bond (to C) and η = 0.63, so ⁴⁵Sc has C_Q = 5.16 MHz and its highest NQR line at 1.06 MHz.", "Sc3: Vzz = −0.67 towards a neighbouring C and η = 0.53, so ⁴⁵Sc has C_Q = 3.55 MHz and its highest NQR line at 0.738 MHz.", "Of these sites Sc2 counts, since its gradient is the largest.", "Vzz at other sites: C −0.40, P −0.43, Se1 +4.87, Se2 +4.14.", "In our tests in r²SCAN, gradients of under 10²¹ V/m² differed between the two codes by 0.09 × 10²¹ or more at one site in ten.", "The number of sites follows from the structure, which the repeat holds, so it isn't checked."]}], "notes_on_the_results": {"notes": ["At C, P, Se1 and Se2, a coarser mesh of k-points may change the gradient by up to a quarter, or by 0.04 × 10²¹ V/m² where it is small."]}, "run_times": {"this_property": ["Our DFT code, r²SCAN single point with electric field gradients, 2 runs (12 atoms): 11 s (450 k-points) and 26 s (972 k-points) on 16 vCPUs (AMD EPYC)."]}}